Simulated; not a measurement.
{"property": "core-level binding energies and their shifts (XPS)", "surface": "α-cristobalite SiO₂(101) with 4.9 single silanols per nm²", "species": "Me2NNH2 (1,1-dimethylhydrazine), adsorbed whole. No atom of it is within bonding distance of the surface. It donates 1 hydrogen bond and accepts 2 hydrogen bonds.", "structure_from": "r²SCAN+rVV10 in our DFT code relaxed it, after a search with a learned potential. It's the lowest structure found in which the adsorbate stays whole, and its reactions, which may lead lower, weren't searched for. In that functional it lies at -1.02 eV from the clean slab and the free adsorbate.", "series": ["Core levels after adsorption of the hydrazines on α-cristobalite SiO₂(101) with 4.9 single silanols per nm², changing the alkyl groups", "Core levels after adsorption of Me2NNH2 on the metals, nitrides and oxides that meet in selective deposition, changing the surface"], "slab": "The slab was cut from the bulk crystal, with two sheets of tetrahedra. Its lowest layers are held at the bulk's places, and their cut bonds are capped with H. Its top was annealed with the learned potential PET-MAD-S 1.6, and r²SCAN+rVV10 then chose among several forms. Here its cell has 64 O, 32 Si, 24 H, 2 C and 2 N in all, on 1.63 nm², which makes 0.61 of the added species per nm².", "definition": "A binding energy is the energy that takes one electron out of that atom's core shell, with the other electrons relaxed and the nuclei held, as in the main line of an X-ray photoelectron spectrum (XPS). It counts from the clean face's vacuum level, with the substrate's own lines held where they are on the clean face, as spectra are aligned in practice. A measured spectrum counts from the sample's Fermi level, and so lies several eV lower, so it's the distances between the lines here, the substrate's included, that compare with one. A shift is this line less the other, so that a positive one is a higher binding energy. Its initial-state part is the change in the depth of the shell's Kohn–Sham level without a hole, and its final-state part is the rest, which is negative where the hole is better screened. Satellites, multiplets and vibrations are left out.", "method": "Plane-wave PAW DFT in VASP 6.6.1, in r²SCAN, HSE06 and PBEsol, all on that one structure, with a cutoff of 450 eV, real-space projectors, Gaussian smearing of 0.05 eV, the Γ point, and the Coulomb kernel cut off across the vacuum. The PAW files are O, Si_GW, H, C and N_GW. Each energy is the difference of two self-consistent total energies, with and without the hole (ΔSCF). The hole is spherical and has no spin, and the rest of the core is frozen. The runs have no spin. The electron leaves the slab. Our own classical correction turns the thin slab, with a hole in every cell, into a thick solid with one hole. It treats the hole as a charge in a layered dielectric (after Komsa and Pasquarello, Phys. Rev. Lett. 110, 095505, 2013), whose permittivity is the slab's own answer to a field in r²SCAN. With a hole the bands' fillings are held, with few or no empty bands, so VASP's warnings of too few bands and of their order are expected. The energy is minimised until a step gains under 3 meV, or for at most 16 steps (twice, if those still gain over 30), in PBEsol from the ground state's orbitals, and then in each other functional from the last one's. That aims at the state which grows out of the ground state, though where the hole pulls an empty level down, electrons can drift into it. Charges are Bader's, from critic2, and count the hole's own. They're only a rough guide to a shift, since a hole makes its atom's basin swell, and the border between two atoms of one element moves easily. So a species' gain of Bader electrons overstates what the hole draws from the slab, most of all where its atom is bonded to the surface. A bond here is a distance within about 0.4 Å of the sum of two covalent radii.", "scale": "The calculation gives only differences, so each functional is made to match one measured line of each element, which no shift depends on: N 1s at 405.52 eV in NH3 gas (as given by Jana and Herbert, 2023); C 1s at 290.84 eV in CH4 gas (as given by Wang and Chong, 2025); O 1s at 539.9 eV in H2O gas (as given by Ozaki et al., 2016); Si 2p3/2 at 107.1 eV in SiH4 gas (our estimate from the 107.3 eV that Ozaki et al., 2016 give for Si 2p, which we take for the doublet's centre).", "known_errors": "Our lab check was on OH, water and small molecules on oxides, half of them on TiO₂. r²SCAN missed 14 measured shifts between two lines of one element in one sample by 0.30 eV on average, or 11% of their mean size (HSE06 by 0.31 eV and PBEsol by 0.29 eV), and by 1.1 at most, and had the right sign in 14 of the 14 of 0.2 eV or more. It missed 4 distances between lines of unlike elements by 0.34 eV on average, or 0.16% (HSE06 by 0.26 eV and PBEsol by 0.53 eV), and by 0.5 at most. That met our own marks. It had no case like this one, with such a species on this sort of substrate, so these values' errors may be larger. On the molecules by which we chose the PAW files, r²SCAN's shifts differed on average from those of all-electron PySCF, whose whole core relaxes, by 0.04 eV for N (1%; 8 molecules; 0.02 eV in the final-state part alone), 0.05 eV for C (1%; 10 molecules; 0.03 eV in the final-state part alone), 0.03 eV for O (2%; 8 molecules; 0.05 eV in the final-state part alone) and 0.18 eV for Si (7%; 6 molecules; 0.11 eV in the final-state part alone). In tests on a few insulators and semiconductors, a line moved by 0.03 eV on average and 0.16 at most with the holes twice as far apart, at the same coverage (21 holes, in PBEsol); by 0.03 eV on average and 0.10 at most with a thicker slab (9 holes, in PBEsol); by 0.01 eV on average and 0.08 at most with a finer k-mesh (15 holes, in PBEsol); by 0.03 eV on average and 0.13 at most with a cutoff of 600 eV and exact projectors (9 holes, in r²SCAN). Between our thin slabs of one compound, the distance of the substrate's own lines from each other varies by up to about 0.4 eV (0.7 in SrTiO₃). No shift of a surface species from a free molecule was checked against measurements, and such a one also has the error of the face's vacuum level. The lines are for this coverage, and include the field of the species in the other cells. In three PBEsol tests outside metals, a quarter of the coverage moved a line by 0.14 to 0.37 eV, or 14 to 27% of the species' change to the vacuum level. A line also depends on its structure: bonds 0.02 Å shorter moved one molecule's Hf 4f by 0.22 eV.", "substrate": {"about": "Its own lines are of a hole on one atom near the clean slab's middle, which is only 4 Å under its outermost atoms, moved by their initial-state shifts to the mean of that element's atoms there.", "binding_energy_eV": {"Si 2p3/2": {"r²SCAN": 108.64, "HSE06": 108.69, "PBEsol": 108.4}, "O 1s": {"r²SCAN": 537.97, "HSE06": 537.95, "PBEsol": 537.94}}, "electronic_permittivity_in_the_slab's_middle_in_r²SCAN": 2.2, "change_of_the_vacuum_level_from_the_clean_face's_in_r²SCAN_eV": -0.84}, "lines": [{"line": "N 1s", "atom": "N1", "which_is": "N in Me2NNH2 (which has no bond to the surface), bonded to 2 H and N", "atoms_like_it_with_itself": 1, "bond_lengths_ang": {"H": [1.02, 1.02], "N": [1.43]}, "hydrogen_bonds": ["accepted from O, 1.74 Å from the H", "donated to O, 2.23 Å from the H"], "height_over_the_clean_face's_outermost_heavy_atom_ang": 1.5, "binding_energy_eV": {"r²SCAN": 406.35, "HSE06": 406.42, "PBEsol": 406.38}, "shifts": [{"from": "free Me2NNH2's N bonded to 2 H and N", "eV": {"r²SCAN": 0.84, "HSE06": 0.86, "PBEsol": 0.82}, "initial-state_part_in_r²SCAN_eV": 1.76, "final-state_part_in_r²SCAN_eV": -0.92}], "in_r²SCAN": {"bader_charge_without_and_with_the_hole_e": [-0.79, -0.91], "species'_gain_of_bader_electrons_with_the_hole": 0.12, "correction_for_the_hole's_images_already_included_eV": 2.26}}, {"line": "C 1s", "atom": "C2", "which_is": "C in Me2NNH2 (which has no bond to the surface), bonded to 3 H and N", "atoms_like_it_with_itself": 2, "bond_lengths_ang": {"H": [1.09, 1.09, 1.1], "N": [1.46]}, "height_over_the_clean_face's_outermost_heavy_atom_ang": 2.5, "binding_energy_eV": {"r²SCAN": 291.92, "HSE06": 291.94, "PBEsol": 291.9}, "shifts": [{"from": "free Me2NNH2's C bonded to 3 H and N (the mean of 2 such atoms, at 291.36 eV in r²SCAN, which lie from 291.26 to 291.46)", "eV": {"r²SCAN": 0.56, "HSE06": 0.56, "PBEsol": 0.52}, "initial-state_part_in_r²SCAN_eV": 1.19, "final-state_part_in_r²SCAN_eV": -0.63}], "in_r²SCAN": {"bader_charge_without_and_with_the_hole_e": [0.31, -0.76], "species'_gain_of_bader_electrons_with_the_hole": 0.06, "range_of_the_like_atoms'_initial-state_shifts_from_this_one_eV": [0.0, 0.1], "correction_for_the_hole's_images_already_included_eV": 2.33}}, {"line": "N 1s", "atom": "N3", "which_is": "N in Me2NNH2 (which has no bond to the surface), bonded to N and 2 C", "atoms_like_it_with_itself": 1, "bond_lengths_ang": {"N": [1.43], "C": [1.46, 1.46]}, "hydrogen_bonds": ["accepted from O, 1.72 Å from the H"], "height_over_the_clean_face's_outermost_heavy_atom_ang": 1.9, "binding_energy_eV": {"r²SCAN": 406.55, "HSE06": 406.6, "PBEsol": 406.7}, "shifts": [{"from": "free Me2NNH2's N bonded to N and 2 C", "eV": {"r²SCAN": 0.99, "HSE06": 0.97, "PBEsol": 0.98}, "initial-state_part_in_r²SCAN_eV": 1.81, "final-state_part_in_r²SCAN_eV": -0.82}], "in_r²SCAN": {"bader_charge_without_and_with_the_hole_e": [-0.79, -0.85], "species'_gain_of_bader_electrons_with_the_hole": 0.11, "correction_for_the_hole's_images_already_included_eV": 2.29}}], "agreement_of_the_functionals": {"shifts_whose_sign_they_agree_on": 3, "shifts_whose_sign_they_disagree_on": 0, "their_mean_span": "0.03 eV, or 4% of the shifts' mean size"}, "structure": {"about": "In Å, with z along the outward normal. The atoms with lines are numbered, and the rest of the species and the slab's nearest atoms follow.", "cell_ang": [[12.857, 0.0, 0.0], [-2.052, 12.692, 0.0], [0.0, 0.0, 22.0]], "atoms": ["N1 0.00 0.00 0.00", "C2 -1.90 -0.94 1.00", "N3 -0.61 -1.24 0.39", "C 0.24 -2.00 1.30", "H -0.23 -2.96 1.51", "H 0.40 -1.46 2.25", "H 1.21 -2.17 0.82", "H -1.79 -0.33 1.91", "H -2.53 -0.41 0.28", "H -2.39 -1.88 1.26", "H 0.82 -0.26 -0.54", "H 0.33 0.50 0.83", "H -1.16 -1.94 -1.08", "H -1.11 0.96 -0.95", "O 2.13 -1.79 -1.49", "H 2.11 -2.76 -1.49", "O -1.80 -2.20 -1.79", "O -1.79 1.49 -1.45", "O 1.01 -0.22 -3.27", "H -3.99 1.09 -1.57", "Si 2.34 -1.08 -2.95", "O -4.92 1.09 -1.86"]}, "run_times": ["the ground state of a slab in VASP, in PBEsol and then r²SCAN and then HSE06, with its answer to a field (124 atoms): 1,164 s on 16 vCPUs (AMD EPYC).", "a core hole of a slab in VASP, in PBEsol and then r²SCAN and then HSE06, 3 runs (124 atoms): 607 to 768 s each on 16 vCPUs (AMD EPYC, Intel Xeon)."]}